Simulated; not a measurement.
{"formula": "Ti2ZnAl", "space_group": "P4/mmm", "property": "magnetic ground state among collinear orders", "method": {"name": "r²SCAN", "program": "dft", "known_error": "On metals with no moment on V to Ni or in an f shell in our tests, it told rightly whether a magnet has a net moment or is an antiferromagnet in 4 of 7, gave moments to 7 of 18 that have no magnetic order, and made weak magnets' moments several times too large. Its competing phases and elements may have used one too. Put on one zero, their energies agreed within 0.13 meV per atom in nine of ten, but about one magnetic run in fifty ended in another state."}, "notes": ["The moments are spins alone, and a site's is that within a sphere whose radius is about 0.4 of its atom's shortest bond.", "The polarisation is averaged over about 0.1 eV.", "r²SCAN can give a metal moments that are too large, or that the real one lacks, and can choose the wrong order."], "caution": "Some of these results are doubtful; see the notes after them.", "values": {"magnetic_order": "ferromagnetic", "kind_of_order_is_decided_in_this_method": false, "net_moment_μB_per_formula_unit": 1.97, "magnetisation_T": 0.36, "site_moments_μB": {"Ti": 0.79}, "spin_polarisation_at_fermi_level_percent": 29, "list_of_orders": [{"order": "parallel spins", "energy_meV_per_magnetic_atom": 0}, {"order": "spins opposed in 1/4 of the Ti–Ti pairs at 2.80 Å, none at 3.92 Å and none at 4.14 Å", "energy_meV_per_magnetic_atom": 1.2}, {"order": "spins opposed in none of the Ti–Ti pairs at 2.80 Å, none at 3.92 Å and all at 4.14 Å", "energy_meV_per_magnetic_atom": 5.6}, {"order": "spins opposed in none of the Ti–Ti pairs at 2.80 Å, all at 3.92 Å and all at 4.14 Å", "energy_meV_per_magnetic_atom": 6.3}, {"order": "spins opposed in all of the Ti–Ti pairs at 2.80 Å, none at 3.92 Å and all at 4.14 Å (0.3 μB on Ti)", "energy_meV_per_magnetic_atom": 49}]}, "structure": {"cell": {"a": 2.804, "c": 8.048}, "sites": [["Ti", "2g", 0, 0, 0.2429], ["Zn", "1c", 0.5, 0.5, 0], ["Al", "1d", 0.5, 0.5, 0.5]], "relaxed_in": "r²SCAN", "starting_structure": "a calculated one from the Open Quantum Materials Database"}, "ground_state": {"method": "r²SCAN", "program": "dft", "energy_above_hull_meV_per_atom": 1}, "notes_on_the_results": {"notes": ["By their coarse meshes of k-points, the list's energies can be several meV off.", "The magnetic order is undecided, since the lowest states are too close to rank with confidence. One of them has opposed spins and no net moment, and the values are for another.", "This is the lowest state found from 14 collinear starts. The list's distances and energies, per Ti, are from rougher runs with fewer k-points, on the structure relaxed from parallel spins. With the two compared states relaxed and with the full k-points, the best other state lies 0.5 meV per Ti higher. The list leaves out further states, from +9.7 up.", "By our own fit to the orders' energies, the couplings compete. So a non-collinear order, which this search leaves out, may be lower."]}}